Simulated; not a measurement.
{"property": "core-level binding energies and their shifts (XPS)", "surface": "bare amorphous InGaZnO₄", "species": "TiCl4 (titanium tetrachloride), adsorbed whole. Its Ti is bonded to 2 O of the surface; 1 of its Cl is bonded to 1 Zn of the surface; 1 of its Cl is bonded to 1 In of the surface; 1 of its Cl is bonded to 1 Ga of the surface.", "structure_from": "r²SCAN+rVV10 in our DFT code relaxed it, after a search with a learned potential. It's the lowest structure found in which the adsorbate stays whole, and its reactions, which may lead lower, weren't searched for. In that functional it lies at -3.18 eV from the clean slab and the free adsorbate.", "series": ["Core levels after adsorption of the compounds MCl4 on bare amorphous InGaZnO₄, changing the central atom M"], "slab": "The slab was cut from a glass that the learned potential PET-MAD-S 1.6 quenched from the melt, and that r²SCAN+rVV10 relaxed to zero stress. Its lower part is held, and carries three split water molecules. That potential placed the water, and annealed the slab, and r²SCAN+rVV10 then chose among several forms. Here its cell has 51 O, 12 Zn, 12 In, 12 Ga, 6 H, Ti and 4 Cl in all, on 1.16 nm², which makes 0.86 of the added species per nm². This is one patch of 1.2 nm² of one glass, whose sites differ from each other and from other patches'.", "definition": "A binding energy is the energy that takes one electron out of that atom's core shell, with the other electrons relaxed and the nuclei held, as in the main line of an X-ray photoelectron spectrum (XPS). It counts from the clean face's vacuum level, with the substrate's own lines held where they are on the clean face, as spectra are aligned in practice. A measured spectrum counts from the sample's Fermi level, and so lies several eV lower, so it's the distances between the lines here, the substrate's included, that compare with one. A shift is this line less the other, so that a positive one is a higher binding energy. Its initial-state part is the change in the depth of the shell's Kohn–Sham level without a hole, and its final-state part is the rest, which is negative where the hole is better screened. Satellites, multiplets and vibrations are left out.", "method": "Plane-wave PAW DFT in VASP 6.6.1, in r²SCAN, HSE06 and PBEsol, all on that one structure, with a cutoff of 450 eV, real-space projectors, Gaussian smearing of 0.05 eV, the Γ point, and the Coulomb kernel cut off across the vacuum. The PAW files are O, Zn, In_d, Ga_d, H, Ti_sv and Cl_GW. Each energy is the difference of two self-consistent total energies, with and without the hole (ΔSCF). The hole is spherical and has no spin, and the rest of the core is frozen. The runs have no spin. The electron leaves the slab. Our own classical correction turns the thin slab, with a hole in every cell, into a thick solid with one hole. It treats the hole as a charge in a layered dielectric (after Komsa and Pasquarello, Phys. Rev. Lett. 110, 095505, 2013), whose permittivity is the slab's own answer to a field in r²SCAN. With a hole the bands' fillings are held, with few or no empty bands, so VASP's warnings of too few bands and of their order are expected. The energy is minimised until a step gains under 3 meV, or for at most 16 steps (twice, if those still gain over 30), in PBEsol from the ground state's orbitals, and then in each other functional from the last one's. That aims at the state which grows out of the ground state, though where the hole pulls an empty level down, electrons can drift into it. Charges are Bader's, from critic2, and count the hole's own. They're only a rough guide to a shift, since a hole makes its atom's basin swell, and the border between two atoms of one element moves easily. So a species' gain of Bader electrons overstates what the hole draws from the slab, most of all where its atom is bonded to the surface. A bond here is a distance within about 0.4 Å of the sum of two covalent radii.", "scale": "The calculation gives only differences, so each functional is made to match one measured line of each element, which no shift depends on: Ti 2p3/2 at 453.8 eV from the Fermi level in titanium (as given by the X-Ray Data Booklet), with HSE06 made to match r²SCAN on TiCl4 gas instead; Cl 2p3/2 at 207.39 eV in HCl gas (as given by Beach, 1985); Zn 2p3/2 at 1021.8 eV from the Fermi level in zinc (as given by the X-Ray Data Booklet), with HSE06 made to match r²SCAN on ZnMe2 gas instead; In 3d5/2 at 443.9 eV from the Fermi level in indium (as given by the X-Ray Data Booklet), with HSE06 made to match r²SCAN on InMe3 gas instead; Ga 2p3/2 at 1116.4 eV from the Fermi level in gallium (as given by the X-Ray Data Booklet), with HSE06 made to match r²SCAN on GaMe3 gas instead; O 1s at 539.9 eV in H2O gas (as given by Ozaki et al., 2016). ", "known_errors": "Our lab check was on OH, water and small molecules on oxides, half of them on TiO₂. r²SCAN missed 14 measured shifts between two lines of one element in one sample by 0.30 eV on average, or 11% of their mean size (HSE06 by 0.31 eV and PBEsol by 0.29 eV), and by 1.1 at most, and had the right sign in 14 of the 14 of 0.2 eV or more. It missed 4 distances between lines of unlike elements by 0.34 eV on average, or 0.16% (HSE06 by 0.26 eV and PBEsol by 0.53 eV), and by 0.5 at most. That met our own marks. It had no case like this one, with such a species on this sort of substrate, so these values' errors may be larger. A transition metal's own line in a compound is less sure: r²SCAN missed 6 measured shifts of Ti, Cr, Fe and Co between gases by 0.45 eV on average, or 18% (HSE06 by 0.30 eV). The scale of Ti, Zn, In and Ga is set in a metallic crystal, and carries over to other materials less well. On such scales r²SCAN's binding energies of gases were off from measurements by -0.1 to +0.1 eV for Sn, -1.2 to -0.3 eV for Ti, -1.1 to -0.3 eV for Cr, +0.3 to +0.4 eV for Fe and +0.2 to +0.9 eV for Co (at most 0.3%), and no other element was tested. A distance between such a line and another element's has that error too, and shifts between like compounds should be surer. On the molecules by which we chose the PAW files, r²SCAN's shifts differed on average from those of all-electron PySCF, whose whole core relaxes, by 0.09 eV for Ti (3%; 3 molecules; 0.10 eV in the final-state part alone), 0.09 eV for Cl (3%; 7 molecules; 0.03 eV in the final-state part alone), 0.14 eV for Zn (6%; 3 molecules; 0.29 eV in the final-state part alone), 0.04 eV for In (2%; 3 molecules; 0.08 eV in the final-state part alone), 0.04 eV for Ga (2%; 4 molecules; 0.29 eV in the final-state part alone) and 0.03 eV for O (2%; 8 molecules; 0.05 eV in the final-state part alone). In tests on a few insulators and semiconductors, a line moved by 0.03 eV on average and 0.16 at most with the holes twice as far apart, at the same coverage (21 holes, in PBEsol); by 0.03 eV on average and 0.10 at most with a thicker slab (9 holes, in PBEsol); by 0.01 eV on average and 0.08 at most with a finer k-mesh (15 holes, in PBEsol); by 0.03 eV on average and 0.13 at most with a cutoff of 600 eV and exact projectors (9 holes, in r²SCAN). Between our thin slabs of one compound, the distance of the substrate's own lines from each other varies by up to about 0.4 eV (0.7 in SrTiO₃). No shift of a surface species from a free molecule was checked against measurements, and such a one also has the error of the face's vacuum level. The lines are for this coverage, and include the field of the species in the other cells. In three PBEsol tests outside metals, a quarter of the coverage moved a line by 0.14 to 0.37 eV, or 14 to 27% of the species' change to the vacuum level. A line also depends on its structure: bonds 0.02 Å shorter moved one molecule's Hf 4f by 0.22 eV.", "not_calculated": "The lines of 1 further sort of atom in or beside the species.", "substrate": {"about": "Its own lines are of a hole on one atom near the clean slab's middle, which is only 5 Å under its outermost atoms, moved by their initial-state shifts to the mean of that element's atoms there.", "binding_energy_eV": {"In 3d5/2": {"r²SCAN": 450.38, "HSE06": 450.5, "PBEsol": 450.19}, "Ga 2p3/2": {"r²SCAN": 1123.01, "HSE06": 1123.15, "PBEsol": 1122.76}, "Zn 2p3/2": {"r²SCAN": 1027.16, "HSE06": 1027.3, "PBEsol": 1027.0}, "O 1s": {"r²SCAN": 536.04, "HSE06": 536.05, "PBEsol": 536.09}}, "standard_deviation_of_those_atoms'_levels_in_r²SCAN_eV": {"In": 0.25, "Ga": 0.2, "Zn": 0.23, "O": 0.27}, "electronic_permittivity_in_the_slab's_middle_in_r²SCAN": 4.2, "change_of_the_vacuum_level_from_the_clean_face's_in_r²SCAN_eV": 0.25}, "lines": [{"line": "Ti 2p3/2", "atom": "Ti1", "which_is": "Ti in TiCl4, bonded to 4 Cl, and to 2 O of the surface", "atoms_like_it_with_itself": 1, "bond_lengths_ang": {"Cl": [2.2, 2.33, 2.47, 2.54], "surface O": [1.86, 2.12]}, "height_over_the_clean_face's_outermost_heavy_atom_ang": 0.4, "rerun": "So r²SCAN and HSE06 were run again from r²SCAN's own ground state, which stops sooner, with less of that transfer, and those are the values here. Where a transfer is real, the first value may be the better one. PBEsol's correction for the images takes the new dipole too. At first r²SCAN gave 463.95 eV.", "doubt": "Its energy was slow to settle, probably as electrons drifted into a level that the hole pulls down. So every functional's value may include some or all of that transfer, and a measured line may be split, or lie higher. ", "binding_energy_eV": {"r²SCAN": 464.09, "HSE06": 464.36, "PBEsol": 463.56}, "shifts": [{"from": "free TiCl4's Ti bonded to 4 Cl", "eV": {"r²SCAN": -0.87, "HSE06": -0.59, "PBEsol": -1.0}, "initial-state_part_in_r²SCAN_eV": 0.76, "final-state_part_in_r²SCAN_eV": -1.63}], "in_r²SCAN": {"bader_charge_without_and_with_the_hole_e": [2.15, 1.87], "species'_gain_of_bader_electrons_with_the_hole": 0.6, "correction_for_the_hole's_images_already_included_eV": 2.81}}, {"line": "Cl 2p3/2", "atom": "Cl2", "which_is": "Cl in TiCl4, bonded to Ti, and to In of the surface", "atoms_like_it_with_itself": 1, "bond_lengths_ang": {"Ti": [2.54], "surface In": [2.54]}, "height_over_the_clean_face's_outermost_heavy_atom_ang": 0.4, "binding_energy_eV": {"r²SCAN": 204.72, "HSE06": 204.81, "PBEsol": 204.65}, "shifts": [{"from": "free TiCl4's Cl bonded to Ti", "eV": {"r²SCAN": -1.3, "HSE06": -1.25, "PBEsol": -1.38}, "initial-state_part_in_r²SCAN_eV": -0.06, "final-state_part_in_r²SCAN_eV": -1.24}], "in_r²SCAN": {"bader_charge_without_and_with_the_hole_e": [-0.62, 0.03], "species'_gain_of_bader_electrons_with_the_hole": 0.23, "correction_for_the_hole's_images_already_included_eV": 2.84}}, {"line": "Cl 2p3/2", "atom": "Cl3", "which_is": "Cl in TiCl4, bonded to Ti, and to Ga of the surface", "atoms_like_it_with_itself": 1, "bond_lengths_ang": {"Ti": [2.33], "surface Ga": [2.54]}, "height_over_the_clean_face's_outermost_heavy_atom_ang": 0.4, "binding_energy_eV": {"r²SCAN": 204.73, "HSE06": 204.82, "PBEsol": 204.67}, "shifts": [{"from": "free TiCl4's Cl bonded to Ti", "eV": {"r²SCAN": -1.29, "HSE06": -1.25, "PBEsol": -1.36}, "initial-state_part_in_r²SCAN_eV": -0.03, "final-state_part_in_r²SCAN_eV": -1.26}], "in_r²SCAN": {"bader_charge_without_and_with_the_hole_e": [-0.56, 0.06], "species'_gain_of_bader_electrons_with_the_hole": 0.23, "correction_for_the_hole's_images_already_included_eV": 2.85}}, {"line": "Cl 2p3/2", "atom": "Cl4", "which_is": "Cl in TiCl4, bonded to Ti, and to Zn of the surface", "atoms_like_it_with_itself": 1, "bond_lengths_ang": {"Ti": [2.47], "surface Zn": [2.27]}, "height_over_the_clean_face's_outermost_heavy_atom_ang": 0.6, "binding_energy_eV": {"r²SCAN": 204.71, "HSE06": 204.79, "PBEsol": 204.65}, "shifts": [{"from": "free TiCl4's Cl bonded to Ti", "eV": {"r²SCAN": -1.32, "HSE06": -1.27, "PBEsol": -1.38}, "initial-state_part_in_r²SCAN_eV": -0.16, "final-state_part_in_r²SCAN_eV": -1.16}], "in_r²SCAN": {"bader_charge_without_and_with_the_hole_e": [-0.6, 0.05], "species'_gain_of_bader_electrons_with_the_hole": 0.28, "correction_for_the_hole's_images_already_included_eV": 2.85}}, {"line": "Cl 2p3/2", "atom": "Cl5", "which_is": "Cl in TiCl4, bonded to Ti", "atoms_like_it_with_itself": 1, "bond_lengths_ang": {"Ti": [2.2]}, "height_over_the_clean_face's_outermost_heavy_atom_ang": 2.5, "binding_energy_eV": {"r²SCAN": 204.21, "HSE06": 204.33, "PBEsol": 204.18}, "shifts": [{"from": "free TiCl4's Cl bonded to Ti", "eV": {"r²SCAN": -1.82, "HSE06": -1.74, "PBEsol": -1.85}, "initial-state_part_in_r²SCAN_eV": -0.43, "final-state_part_in_r²SCAN_eV": -1.39}], "in_r²SCAN": {"bader_charge_without_and_with_the_hole_e": [-0.48, 0.11], "species'_gain_of_bader_electrons_with_the_hole": 0.33, "correction_for_the_hole's_images_already_included_eV": 3.02}}, {"line": "Zn 2p3/2", "atom": "Zn6", "which_is": "surface Zn bonded to 3 O, and to Cl of the species", "atoms_like_it_with_itself": 1, "bond_lengths_ang": {"O": [1.93, 1.99, 2.01], "species Cl": [2.27]}, "height_over_the_clean_face's_outermost_heavy_atom_ang": -1.6, "binding_energy_eV": {"r²SCAN": 1027.67, "HSE06": 1027.83, "PBEsol": 1027.48}, "shifts": [{"from": "the substrate's own line", "eV": {"r²SCAN": 0.51, "HSE06": 0.53, "PBEsol": 0.48}, "initial-state_part_in_r²SCAN_eV": 0.54, "final-state_part_in_r²SCAN_eV": -0.03}], "in_r²SCAN": {"bader_charge_without_and_with_the_hole_e": [1.25, 1.83], "correction_for_the_hole's_images_already_included_eV": 2.68}}, {"line": "In 3d5/2", "atom": "In7", "which_is": "surface In bonded to 4 O, and to Cl of the species", "atoms_like_it_with_itself": 1, "bond_lengths_ang": {"O": [1.97, 2.06, 2.18, 2.31], "species Cl": [2.54]}, "height_over_the_clean_face's_outermost_heavy_atom_ang": -1.2, "binding_energy_eV": {"r²SCAN": 450.73, "HSE06": 450.84, "PBEsol": 450.53}, "shifts": [{"from": "the substrate's own line", "eV": {"r²SCAN": 0.35, "HSE06": 0.33, "PBEsol": 0.34}, "initial-state_part_in_r²SCAN_eV": 0.32, "final-state_part_in_r²SCAN_eV": 0.03}], "in_r²SCAN": {"bader_charge_without_and_with_the_hole_e": [1.84, 2.27], "correction_for_the_hole's_images_already_included_eV": 2.69}}, {"line": "Ga 2p3/2", "atom": "Ga8", "which_is": "surface Ga bonded to 4 O, and to Cl of the species", "atoms_like_it_with_itself": 1, "bond_lengths_ang": {"O": [1.81, 1.87, 1.93, 1.94], "species Cl": [2.54]}, "height_over_the_clean_face's_outermost_heavy_atom_ang": -2.1, "binding_energy_eV": {"r²SCAN": 1123.59, "HSE06": 1123.77, "PBEsol": 1123.31}, "shifts": [{"from": "the substrate's own line", "eV": {"r²SCAN": 0.58, "HSE06": 0.62, "PBEsol": 0.56}, "initial-state_part_in_r²SCAN_eV": 0.45, "final-state_part_in_r²SCAN_eV": 0.13}], "in_r²SCAN": {"bader_charge_without_and_with_the_hole_e": [1.92, 2.28], "correction_for_the_hole's_images_already_included_eV": 2.64}}, {"line": "O 1s", "atom": "O9", "which_is": "surface O bonded to Ga, Zn and In, and to Ti of the species", "atoms_like_it_with_itself": 1, "bond_lengths_ang": {"Ga": [1.93], "Zn": [2.01], "In": [2.39], "species Ti": [2.12]}, "height_over_the_clean_face's_outermost_heavy_atom_ang": -1.7, "binding_energy_eV": {"r²SCAN": 536.42, "HSE06": 536.47, "PBEsol": 536.45}, "shifts": [{"from": "the substrate's own line", "eV": {"r²SCAN": 0.39, "HSE06": 0.42, "PBEsol": 0.36}, "initial-state_part_in_r²SCAN_eV": 0.59, "final-state_part_in_r²SCAN_eV": -0.2}], "in_r²SCAN": {"bader_charge_without_and_with_the_hole_e": [-1.29, -0.82], "correction_for_the_hole's_images_already_included_eV": 2.7}}], "agreement_of_the_functionals": {"shifts_whose_sign_they_agree_on": 9, "shifts_whose_sign_they_disagree_on": 0, "their_mean_span": "0.12 eV, or 12% of the shifts' mean size"}, "clean_face's_top_atoms'_binding_energies_in_r²SCAN_eV": ["Ga bonded to 4 O, 2.5 Å deep: 1122.68", "Ga bonded to 4 O, 1.2 Å deep: 1123.17", "Zn bonded to 3 O, 3.0 Å deep: 1027.48", "Zn bonded to 3 O, 1.9 Å deep: 1028.13", "O bonded to Ga and In, 0.0 Å deep: 535.19", "In bonded to 4 O, 1.1 Å deep: 450.23", "O bonded to 2 Ga and Zn, 3.1 Å deep: 536.43", "O bonded to Zn and 2 Ga, 0.9 Å deep: 537.14", "O bonded to Ga, Zn and In, 2.0 Å deep: 536.06", "O bonded to Ga, Zn and In, 2.1 Å deep: 536.50", "O bonded to 3 Ga, 2.8 Å deep: 535.98", "O bonded to 3 Ga, 1.5 Å deep: 537.15", "O bonded to 2 Ga, 0.4 Å deep: 535.70"], "structure": {"about": "In Å, with z along the outward normal. The atoms with lines are numbered, and the rest of the species and the slab's nearest atoms follow.", "cell_ang": [[10.829, 0.0, 0.0], [0.318, 10.751, 0.0], [0.0, 0.0, 24.0]], "atoms": ["Ti1 0.00 0.00 0.00", "Cl2 2.17 -1.32 0.00", "Cl3 -2.11 0.99 0.01", "Cl4 -0.87 -2.30 0.28", "Cl5 0.17 0.28 2.18", "Zn6 -0.94 -2.26 -1.99", "In7 2.84 0.57 -1.56", "Ga8 -1.75 1.06 -2.50", "O9 -0.47 -0.31 -2.05", "O -3.47 0.58 -2.82", "O 1.07 1.39 -0.60", "O -1.06 2.77 -2.19", "O -2.77 -2.39 -2.59", "O -1.05 0.98 -4.30", "O 4.69 1.17 -1.31", "O 0.40 -3.46 -2.83", "O 2.27 -0.80 -3.00", "O 2.14 2.31 -2.92", "In 0.61 -0.32 -4.18", "Ga -3.23 -4.12 -2.23", "Zn 2.39 -2.66 -2.71", "Ga 5.54 1.00 -2.87", "Ga 0.77 2.78 -1.82", "Ga -0.17 -3.88 -4.57", "Ga -1.35 2.58 -5.24", "O -2.86 3.34 -4.55", "In -3.62 -1.12 -4.07", "O -1.88 -5.16 -3.21", "O -0.08 -2.08 -5.18", "O 5.15 -0.61 -3.80", "Zn 1.41 -4.95 -1.81"]}, "run_times": ["the ground state of a slab in VASP, in PBEsol and then r²SCAN and then HSE06, with its answer to a field (98 atoms): 1,455 s on 16 vCPUs (AMD EPYC).", "a core hole of a slab in VASP, in PBEsol and then r²SCAN and then HSE06, 9 runs (98 atoms): 1,026 to 1,497 s each on 16 vCPUs (AMD EPYC, Intel Xeon).", "a core hole of a slab in VASP, in r²SCAN and then HSE06 (98 atoms): 1,833 s on 16 vCPUs (AMD EPYC)."]}